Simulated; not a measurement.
{"formula": "SrTcO3", "space_group": "Imma", "property": "Bader charges", "method": {"name": "r²SCAN, with Bader's analysis of the density", "program": "our DFT code", "known_error": "In our tests on over 100 crystals, our DFT code's and VASP's mean charges of an element differed by 0.01 e in the median, and by about 0.3 e at most, in perchlorates, where our DFT code's match a calculation with all the electrons."}, "notes": ["A Bader charge is not an oxidation state: in a salt it's usually smaller, and in an alloy it also counts how the atoms share the space.", "Our own script averages the atoms' charges, and gives any maximum of the density on a bond between two like atoms of a non-metal or metalloid to those atoms.", "The remaining notes are on the crystal's structure and ground state.", "r²SCAN can choose the wrong magnetic order, or give one to a crystal that really has none."], "caution": "The crystal's structure or ground state is in some doubt; see the notes after the results.", "values": {"mean_charges_e": {"Sr": 1.63, "Tc": 2.1, "O": -1.24}, "mean_basin_volumes_Å3": {"Sr": 15.6, "Tc": 10.2, "O": 12.0}}, "structure": {"cell": {"a": 5.577, "b": 7.88, "c": 5.632}, "sites": [["Sr", "4e", 0, 0.25, 0.497], ["Tc", "4a", 0, 0, 0], ["O", "4e", 0, 0.25, 0.9459], ["O", "8g", 0.25, 0.0284, 0.25]], "relaxed_in": "r²SCAN", "starting_structure": "a calculated one from the Materials Project"}, "ground_state": {"method": "r²SCAN", "program": "our DFT code", "energy_above_hull_meV_per_atom": 0, "magnetic_order": "antiferromagnetic"}, "notes_on_the_results": {"notes": ["The remaining notes are on the crystal's structure and ground state.", "Without a U, the gap in r²SCAN of a compound with moments on an open d shell can be several times too narrow."]}, "run_times": {"this_property": ["Our DFT code, r²SCAN single point with Bader charges (10 atoms, 300 k-points, spin-polarised): 16 s on 16 vCPUs (AMD EPYC)."]}}